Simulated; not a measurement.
{"film": "amorphous In–Si–Zn oxide (In:Si:Zn = 3:1:2)", "defect": "one added H", "series": "Added H atoms in amorphous In–Si–Zn oxide (In:Si:Zn = 3:1:2), from site to site", "method": "Plane-wave PAW DFT in our DFT code, at the one k-point (¼, ¼, ¼) and at the film's own fixed lattice. r²SCAN found the structures, with the middle of a smooth cutoff at 330 eV in the searches and then at 540 eV. HSE06, DD-PBE0 and HISS are single points at those structures, at 510 eV. DD-PBE0 has 1/ε∞ = 0.282 of exact exchange, by the film's calculated ε∞, and HISS is a double range-separated hybrid. An even number of electrons was relaxed without spin, and then tested for a lower magnetic state in r²SCAN, but in the hybrids only at saddles with a narrow gap. \"HSE06, relaxed\" is no single point, but has each structure converged again in HSE06. At each charge DFT relaxed starting structures about the site, and for a full shell that stayed there a learned potential proposed more. The lowest form at the site was taken, which needn't be the lowest in the cell. Where hops were searched, it then settled, step by step, into any lower minimum that it reaches with its electrons kept, either over less than 0.2 eV or, if that minimum is no hop away, by a way no higher than its lowest hop. Values are for the settled form unless they say otherwise. H was searched throughout one sphere, of radius 3.5 Å about an O, so its forms lie at different places. At +1 it's a hydroxyl. At −1 it was searched as H⁻ on metal, and separately as a hydroxyl beside two electrons that metals trap within 4.2 Å of the H, and a level takes the lower of those in each method unless it says otherwise. That second search mostly began by drawing two metals together as the O between them made way, or by making room for a lone pair on any Sn, Sb or Ge. It had no learned potential, hops or settling, so how fast its form arises is unknown, and charge 0 wasn't started from it. A hop moves an O or H by over 1.5 Å to another site, or changes what an H is bonded to. It keeps any trapped electrons at every minimum and saddle on its way, and in r²SCAN has a barrier back of at least 0.15 eV. Its barrier is r²SCAN's highest saddle over the start, with no zero-point energy or correction for images. Where it has several, those within 0.1 eV of that one were tested too, and some lower ones, as where its prefactor is large. Its rate adds the waiting time over any of them that lengthens the wait by a quarter or more in some method. An untested one may still be the slowest. A rate is along that one way, and counts no time in any minimum but the start. A hop's end may fall further. A single hop may be undone, so these aren't the activation energies of diffusion. Climbing-image nudged elastic bands (NEBs) ran towards the likeliest neighbouring minima. A saddle was sought at each hump, and any that converged was relaxed down both sides, until saddles, or NEBs with no hump, joined the two ends, or a few rounds had run. The lowest hops found are given, with each sort of end in turn. Rates are from harmonic transition-state theory with quantum modes and no thermal expansion, times Skodje and Truhlar's tunnelling factor for a parabolic barrier. A prefactor is one saddle's rate divided by exp(−barrier/kT), so it includes the zero-point energy, which the barrier leaves out. Every method's rate has r²SCAN's prefactor, in which any other mode within 15 cm⁻¹ of zero counts as 15. The modes are the whole cell's, at the lower cutoff. Structures and charges are r²SCAN's. A metal counts as bonded to O and to H within 2.65 and 2.45 Å for In, 2.15 and 1.95 Å for Si and 2.5 and 2.25 Å for Zn. A bond to O is broken or made if it passes that by 0.15 Å on both sides. Coordinates are in Å from the O, the vacant site, the H or the middle of two H.", "film's_making": "The film is modelled by 6 cubic and periodic cells of 145 atoms, with no surface and no hydrogen of their own. They're fully oxidised (In at +3, Si at +4, Zn at +2), so no cation dopes them, and they have no carriers. A learned potential cooled each from a melt, at 30 K/ps from 1,900 to 700 K, at no pressure. Its cations began mixed at random, and cells so small can't show whether they would separate. r²SCAN relaxed the cells to zero pressure, though a cube keeps a shear stress, mostly of 1 to 2 GPa, and aged them: it put a vacancy (neutral, and +2) or a proton at each O, or a hydride beside each metal atom, relaxed, undid that and relaxed again, and kept forms that were over 0.04 eV lower with no O–O or metal–metal bond. A wider search can still find lower ones. A sputtered or ALD film isn't made so, and its structure may differ.", "known_errors": "A random sample of defects was repeated, across some tens of amorphous oxides of In or Sn with various other cations. At the same structures, 55 r²SCAN barriers differed in VASP by 0.04 eV (root mean square; 5% of their mean). Against the RPA at the same structures, 227 barriers differed by 14% of their mean in r²SCAN, 8% in HSE06, 7% in DD-PBE0 and 18% in HISS (root mean squares). On average r²SCAN's were 7% lower, and HISS's 7% higher. The following tests are of the same methods in amorphous In–Ga–Zn oxides, and not in this film. At 34 sites r²SCAN's search was repeated with twice the effort and another seed. Of their 50 lowest barriers, 37 stayed within 0.05 eV. The rest moved by a median of 24%, and three several-fold, mostly as the defect began in another form. At the full cutoff and with opposite finite differences, 12 hops' r²SCAN prefactors moved by 0.08 of a decade (root mean square; 20%), but the harmonic approximation itself wasn't tested. Converged again in cells eight times as large, in r²SCAN at the lower cutoff, 61 barriers moved by 0.10 eV (root mean square; 12% of their mean), and most where the defect rearranges the film widely. Nine more had saddles whose filled level lay over r²SCAN's conduction edge or within 0.3 eV of it, and at least four of those ionised. Even with their electrons kept at the defect, the nine fell by 25% on average (17% in HSE06 at those structures), and two by over 75%. ", "lab_check": "Nothing that this method gives for defects in this film has been checked against measurements. Against six measured amorphous oxides with Sn or Mg, HSE06's gaps were on average 31% too narrow, and HISS's and DD-PBE0's 12 and 15% off (root mean squares). What follows is of the same method in oxides of In, Ga and Zn alone. We found no measurement of single hops in a film, or of H⁻'s, so only H⁺'s long-range diffusion was tested. For H⁺ in crystalline In₂O₃, HSE06's diffusivity at 450 °C was 6 times the measured one, within our bar of 30 times, but its activation energy was 44% (0.21 eV) too high, which misses our bar of 25%. In amorphous InGaZnO₄, HSE06's diffusivity (a geometric mean of eight cells) was off from four measured ones by a factor of 12 (from the logarithms' root mean square), within the bar of 30, being about 12 times too low at 100 °C and 19 times too high at 400. Its activation energy was 54% (0.44 eV) over the slope through those four, which misses the bar of 25%, and the other methods' were 46 to 68% over. The search was widened after the first comparison, in which HSE06 had a factor of 14 and 61%. The four are from one study, by way of a later paper's figure, of films rich in H whose ratio we took to be 1:1:1, and don't lie on one line: deuterium's slope up to 200 °C is 0.89 eV, and H's from 300 °C is 1.29. In crystalline ZnO, where we set no bar as measured slopes disagree, HSE06's diffusivity at 300 °C was about 85 times two measured ones, which traps may lower. Models of films' anneals and transistors' drift that were built on like calculations have missed their tests against measurements.", "cell": {"atoms": "In30 Si10 Zn20 O85", "side_Å": 12.23, "film's_density_g/cm³": 5.81}, "site": "cell 5, site 95, an O that was chosen at random, apart from its cell's others", "charges": [{"charge": "+1", "start": {"hydrogen_is": "a hydroxyl", "hydrogen": [{"nearest_O_Å": 0.996, "next_O_Å": 1.8, "between_those_O_Å": 2.78, "nearest_O's_metals": "Zn at 2.03 Å (4 O), Zn at 2.06 Å (4 O), In at 2.29 Å (6 O)", "Bader_charge_e": 0.6}]}, "search": "19 relaxations at neighbouring places, 29 NEBs and 23 saddles", "hops": [{"hop": "the proton moves to another O", "saddles_on_the_way": 1, "H_moves_Å": [2.56], "film's_change": {"furthest_move": "O by 0.55 Å", "move_over_0.5_Å": "1 O"}, "saddle": {"its_unstable_mode_moves_most": "H", "hydrogen": [{"nearest_O_Å": 1.088, "next_O_Å": 1.4, "between_those_O_Å": 2.42, "nearest_O's_metals": "Zn at 1.95 Å (5 O), In at 2.12 Å (6 O)", "Bader_charge_e": 0.61}], "atoms_within_3.5_Å_of_the_moving_H_xyz": "H 0.00 0.00 0.00; O -0.40 -0.34 0.95; O 1.00 0.47 -0.85; Zn 1.52 -0.32 1.28; In -1.98 1.01 1.33; Zn 0.38 0.87 -2.63; Zn 0.35 -2.83 0.45; O 2.16 -1.92 0.19; O -2.91 0.27 -0.69; O -1.13 -2.60 -0.98; O -1.24 2.84 0.50; In 2.49 -0.72 -1.80; In -2.81 -1.79 -0.10; O -1.07 -0.39 -3.16; Zn -2.23 0.99 -2.31", "imaginary_wavenumber_cm⁻¹": 114}, "end": {"hydrogen_is": "a hydroxyl", "hydrogen": [{"nearest_O_Å": 0.97, "next_O_Å": 2.13, "between_those_O_Å": 2.88, "nearest_O's_metals": "Zn at 1.97 Å (4 O), In at 2.19 Å (6 O), In at 2.55 Å (6 O)", "Bader_charge_e": 0.56}]}, "end_over_the_start_eV": {"r²SCAN": 0.54, "HSE06": 0.58, "DD-PBE0": 0.59, "HISS": 0.67, "HSE06, relaxed": 0.57}, "barrier_eV": {"r²SCAN": 0.78, "HSE06": 0.8, "DD-PBE0": 0.84, "HISS": 0.98, "HSE06, relaxed": 0.79}, "barrier's_range_across_methods": {"eV": 0.2, "percent_of_their_mean": 24}, "repeats": [{"method": "Exact exchange with RPA correlation in our DFT code, on r²SCAN's orbitals, with a screening cutoff of 200 eV and at the same k-point and structures. The program warns of so coarse a mesh, but in one InGaZnO₄ cell a 2×2×2 one moved a level and two barriers by under 0.01 eV (about 1% of a barrier).", "barrier_eV": 0.85}], "zero-point_change_eV": -0.11, "rates": {"100 °C": {"prefactor_THz": 220.0, "log10_of_the_rate_per_second": {"r²SCAN": 3.8, "HSE06": 3.5, "DD-PBE0": 3.0, "HISS": 1.0, "HSE06, relaxed": 3.6}, "range_in_decades": 2.7, "H's_rate_over_D's": 1.9}, "250 °C": {"prefactor_THz": 100.0, "log10_of_the_rate_per_second": {"r²SCAN": 6.5, "HSE06": 6.3, "DD-PBE0": 5.9, "HISS": 4.5, "HSE06, relaxed": 6.4}, "range_in_decades": 1.9, "H's_rate_over_D's": 1.6}, "400 °C": {"prefactor_THz": 67.0, "log10_of_the_rate_per_second": {"r²SCAN": 8.0, "HSE06": 7.8, "DD-PBE0": 7.5, "HISS": 6.5, "HSE06, relaxed": 7.9}, "range_in_decades": 1.5, "H's_rate_over_D's": 1.4}}}, {"hop": "the proton moves to another O", "saddles_on_the_way": 2, "H_moves_Å": [4.78], "film's_change": {"furthest_move": "O by 1.19 Å", "move_over_0.5_Å": "4 O and 1 In", "bonds_broken": "3 In–O", "bonds_made": "2 In–O"}, "saddle": {"its_unstable_mode_moves_most": "H", "hydrogen": [{"nearest_O_Å": 1.118, "next_O_Å": 1.38, "between_those_O_Å": 2.4, "nearest_O's_metals": "In at 2.15 Å (5 O), In at 2.15 Å (5 O), In at 2.31 Å (6 O)", "Bader_charge_e": 0.61}], "atoms_within_3.5_Å_of_the_moving_H_xyz": "H 0.00 0.00 0.00; O 0.23 0.86 -0.67; O -0.87 -1.01 0.35; In -1.93 1.02 0.15; In 1.53 -0.44 -1.79; O 1.78 0.29 1.82; Zn -1.47 -1.64 -1.39; O 1.86 -1.90 -0.35; O -0.98 2.07 1.73; Zn -0.61 -2.27 1.78; O -2.74 -0.10 -1.51; O 0.13 -1.87 -2.53; Zn 2.21 -1.68 1.62; In 1.18 2.68 -1.35; Zn 0.45 0.07 3.35", "imaginary_wavenumber_cm⁻¹": 681}, "end": {"hydrogen_is": "a hydroxyl", "hydrogen": [{"nearest_O_Å": 0.998, "next_O_Å": 1.71, "between_those_O_Å": 2.68, "nearest_O's_metals": "In at 2.13 Å (5 O), In at 2.17 Å (5 O), In at 2.33 Å (6 O)", "Bader_charge_e": 0.64}]}, "end_over_the_start_eV": {"r²SCAN": 0.38, "HSE06": 0.36, "DD-PBE0": 0.37, "HISS": 0.38, "HSE06, relaxed": 0.35}, "barrier_eV": {"r²SCAN": 1.0, "HSE06": 0.99, "DD-PBE0": 1.02, "HISS": 1.1, "HSE06, relaxed": 0.99}, "barrier's_range_across_methods": {"eV": 0.11, "percent_of_their_mean": 10}, "zero-point_change_eV": -0.14, "rates": {"100 °C": {"prefactor_THz": 1800.0, "log10_of_the_rate_per_second": {"r²SCAN": 1.8, "HSE06": 1.8, "DD-PBE0": 1.5, "HISS": 0.4, "HSE06, relaxed": 1.9}, "range_in_decades": 1.4, "H's_rate_over_D's": 3.5}, "250 °C": {"prefactor_THz": 610.0, "log10_of_the_rate_per_second": {"r²SCAN": 5.2, "HSE06": 5.2, "DD-PBE0": 4.9, "HISS": 4.2, "HSE06, relaxed": 5.2}, "range_in_decades": 1.0, "H's_rate_over_D's": 2.4}, "400 °C": {"prefactor_THz": 360.0, "log10_of_the_rate_per_second": {"r²SCAN": 7.1, "HSE06": 7.1, "DD-PBE0": 6.9, "HISS": 6.3, "HSE06, relaxed": 7.1}, "range_in_decades": 0.8, "H's_rate_over_D's": 2.0}}}, {"hop": "the proton moves to another O", "saddles_on_the_way": 1, "H_moves_Å": [2.38], "film's_change": {"furthest_move": "O by 0.63 Å", "move_over_0.5_Å": "2 O", "bonds_broken": "1 In–O", "bonds_made": "3 In–O"}, "saddle": {"its_unstable_mode_moves_most": "H", "hydrogen": [{"nearest_O_Å": 1.116, "next_O_Å": 1.38, "between_those_O_Å": 2.4, "nearest_O's_metals": "In at 2.13 Å (6 O), In at 2.14 Å (6 O), In at 2.21 Å (6 O)", "Bader_charge_e": 0.61}], "atoms_within_3.5_Å_of_the_moving_H_xyz": "H 0.00 0.00 0.00; O 0.30 -0.76 -0.76; O 0.05 1.32 0.40; In 1.86 0.81 -0.75; O 0.95 -0.53 2.11; In -1.67 -0.84 -1.58; O -2.29 -1.00 0.59; Zn -0.85 -1.35 2.05; Zn -0.73 2.30 -1.07; Zn 0.24 1.44 2.29; O -2.24 1.14 -1.67; O 2.86 -1.00 0.17; In 1.59 -2.45 -0.96; Si 2.50 -0.81 1.84; O 0.98 2.28 -2.08; O -0.60 -3.14 1.42", "imaginary_wavenumber_cm⁻¹": 663}, "end": {"hydrogen_is": "a hydroxyl", "hydrogen": [{"nearest_O_Å": 0.998, "next_O_Å": 1.64, "between_those_O_Å": 2.55, "nearest_O's_metals": "In at 2.15 Å (6 O), In at 2.15 Å (6 O), In at 2.20 Å (6 O)", "Bader_charge_e": 0.62}]}, "end_over_the_start_eV": {"r²SCAN": 0.8, "HSE06": 0.9, "DD-PBE0": 0.94, "HISS": 1.1, "HSE06, relaxed": 0.9}, "barrier_eV": {"r²SCAN": 1.28, "HSE06": 1.33, "DD-PBE0": 1.36, "HISS": 1.46, "HSE06, relaxed": 1.33}, "barrier's_range_across_methods": {"eV": 0.19, "percent_of_their_mean": 14}, "zero-point_change_eV": -0.14, "rates": {"100 °C": {"prefactor_THz": 930.0, "log10_of_the_rate_per_second": {"r²SCAN": -2.3, "HSE06": -2.9, "DD-PBE0": -3.4, "HISS": -4.8, "HSE06, relaxed": -3.0}, "range_in_decades": 2.6, "H's_rate_over_D's": 3.2}, "250 °C": {"prefactor_THz": 310.0, "log10_of_the_rate_per_second": {"r²SCAN": 2.2, "HSE06": 1.7, "DD-PBE0": 1.4, "HISS": 0.4, "HSE06, relaxed": 1.7}, "range_in_decades": 1.8, "H's_rate_over_D's": 2.3}, "400 °C": {"prefactor_THz": 180.0, "log10_of_the_rate_per_second": {"r²SCAN": 4.7, "HSE06": 4.3, "DD-PBE0": 4.1, "HISS": 3.3, "HSE06, relaxed": 4.3}, "range_in_decades": 1.4, "H's_rate_over_D's": 2.0}}}]}, {"charge": "−1", "start": {"hydrogen_is": "H on metal", "hydrogen": [{"nearest_O_Å": 2.511, "its_metals": "Zn at 1.59 Å (4 O), In at 1.91 Å (5 O)", "Bader_charge_e": -0.41}]}, "search": "43 relaxations at neighbouring places, 18 NEBs and 26 saddles", "ionising": "It can give electrons to the conduction band, as it becomes a hydroxyl. In r²SCAN the lowest such way found has its top 1.39 eV over the start. That is only an upper bound, and has no rate, since the band lies well over its true edge at this k-point.", "hops": [{"hop": "H moves among the metals", "saddles_on_the_way": 3, "H_moves_Å": [3.35], "film's_change": {"furthest_move": "O by 1.13 Å", "move_over_0.5_Å": "11 O, 3 Zn and 4 In", "bonds_broken": "4 In–O and 7 Zn–O", "bonds_made": "9 In–O and 2 Zn–O"}, "saddle": {"its_unstable_mode_moves_most": "H", "hydrogen": [{"nearest_O_Å": 2.349, "its_metals": "Zn at 1.63 Å (4 O), In at 2.25 Å (6 O)", "Bader_charge_e": -0.46}], "atoms_within_3.5_Å_of_the_moving_H_xyz": "H 0.00 0.00 0.00; Zn 1.31 0.98 0.04; In -1.00 0.85 1.83; O -2.32 -0.06 0.37; O 1.18 0.59 2.06; O -1.50 0.46 -2.04; O 0.77 2.04 -1.64; O 2.71 -0.16 -0.72; O -1.03 -1.31 2.34; Si -0.20 1.28 -2.66; Si -2.81 0.61 -1.01; In 1.07 -1.50 2.47; In -2.16 -2.13 0.81; In -0.70 -1.75 -2.55; O -1.13 -2.90 -0.87; O -1.67 2.63 0.99; O 0.56 -0.01 -3.36", "imaginary_wavenumber_cm⁻¹": 103}, "end": {"hydrogen_is": "H on metal", "hydrogen": [{"nearest_O_Å": 2.549, "its_metals": "Zn at 1.67 Å (3 O), In at 2.07 Å (6 O)", "Bader_charge_e": -0.46}]}, "end_over_the_start_eV": {"r²SCAN": 0.26, "HSE06": 0.35, "DD-PBE0": 0.36, "HISS": 0.35, "HSE06, relaxed": 0.33}, "barrier_eV": {"r²SCAN": 0.65, "HSE06": 0.75, "DD-PBE0": 0.77, "HISS": 0.79, "HSE06, relaxed": 0.73}, "barrier's_range_across_methods": {"eV": 0.14, "percent_of_their_mean": 19}, "repeats": [{"method": "Exact exchange with RPA correlation in our DFT code, on r²SCAN's orbitals, with a screening cutoff of 200 eV and at the same k-point and structures. The program warns of so coarse a mesh, but in one InGaZnO₄ cell a 2×2×2 one moved a level and two barriers by under 0.01 eV (about 1% of a barrier).", "barrier_eV": 0.81}], "zero-point_change_eV": -0.07, "other_saddles_that_slow_it": [{"over_r²SCAN's_highest_eV": {"r²SCAN": -0.15, "HSE06": -0.13, "DD-PBE0": -0.13, "HISS": -0.1}, "imaginary_wavenumber_cm⁻¹": 51, "zero-point_change_eV": -0.05, "prefactor_THz": {"100 °C": 470.0, "250 °C": 410.0, "400 °C": 380.0}}], "rates": {"100 °C": {"prefactor_THz": 1700.0, "log10_of_the_rate_per_second": {"r²SCAN": 6.4, "HSE06": 5.0, "DD-PBE0": 4.8, "HISS": 4.4, "HSE06, relaxed": 5.3}, "range_in_decades": 1.9, "H's_rate_over_D's": 1.3}, "250 °C": {"prefactor_THz": 1300.0, "log10_of_the_rate_per_second": {"r²SCAN": 8.8, "HSE06": 7.8, "DD-PBE0": 7.6, "HISS": 7.3, "HSE06, relaxed": 8.0}, "range_in_decades": 1.4, "H's_rate_over_D's": 1.2}, "400 °C": {"prefactor_THz": 1200.0, "log10_of_the_rate_per_second": {"r²SCAN": 10.1, "HSE06": 9.3, "DD-PBE0": 9.2, "HISS": 8.9, "HSE06, relaxed": 9.5}, "range_in_decades": 1.1, "H's_rate_over_D's": 1.1}}, "notes": ["Its prefactor is unusually large, as the modes are much softer at the saddle. The harmonic rate may be too high.", "Its rates, and H's over D's (in r²SCAN), count the other saddle given too, while the barrier and the prefactor beside them are those of r²SCAN's highest alone. A height over it is from single points at both saddles, as the search left them, with spin tested only at a narrow gap. Relaxed HSE06 takes HSE06's."]}, {"hop": "from H on metal to a hydroxyl", "saddles_on_the_way": 1, "H_moves_Å": [2.01], "film's_change": {"furthest_move": "O by 0.60 Å", "move_over_0.5_Å": "1 O", "bonds_broken": "1 Zn–O", "bonds_made": "2 In–O"}, "saddle": {"its_unstable_mode_moves_most": "H", "hydrogen": [{"nearest_O_Å": 1.408, "next_O_Å": 2.49, "between_those_O_Å": 2.94, "nearest_O's_metals": "In at 2.16 Å (6 O), In at 2.17 Å (5 O), Zn at 2.23 Å (5 O), In at 2.59 Å (6 O)", "its_metals": "Zn at 1.73 Å (3 O)", "Bader_charge_e": 0.08}], "atoms_within_3.5_Å_of_the_moving_H_xyz": "H 0.00 0.00 0.00; O 0.82 0.63 0.96; Zn -0.07 -0.90 -1.47; O 1.66 0.27 -1.84; O -0.52 -2.22 0.98; O -1.61 0.18 1.94; In -2.21 -1.21 0.24; In 0.56 -0.99 2.36; Zn -0.90 1.96 1.49; In 2.39 1.52 -0.24; O -1.96 2.38 -0.19; O -0.65 -0.42 -3.25; Zn -0.58 3.10 -1.31; Zn 2.51 -1.43 -1.85; O -3.42 0.21 -0.67", "imaginary_wavenumber_cm⁻¹": 1257}, "end": {"hydrogen_is": "a hydroxyl", "hydrogen": [{"nearest_O_Å": 0.975, "next_O_Å": 2.4, "between_those_O_Å": 2.8, "nearest_O's_metals": "In at 2.18 Å (5 O), In at 2.19 Å (5 O), In at 2.53 Å (6 O)", "Bader_charge_e": 0.56}], "trapped_electrons": {"of_the_highest_filled_level": "Zn with 3 O has 21% (and gains 0.53 e), In with 5 O has 14% (and gains 0.46 e)", "closest_of_those_metals": "Zn–In at 2.62 Å, against 3.29 in the perfect film"}}, "end_over_the_start_eV": {"r²SCAN": 0.57, "HSE06": 0.6, "DD-PBE0": 0.68, "HISS": 0.93, "HSE06, relaxed": 0.56}, "barrier_eV": {"r²SCAN": 1.33, "HSE06": 1.47, "DD-PBE0": 1.55, "HISS": 1.81, "HSE06, relaxed": 1.46}, "barrier's_range_across_methods": {"eV": 0.48, "percent_of_their_mean": 32}, "zero-point_change_eV": -0.12, "rates": {"100 °C": {"prefactor_THz": 3300.0, "log10_of_the_rate_per_second": {"r²SCAN": -2.4, "HSE06": -4.4, "DD-PBE0": -5.4, "HISS": -9.0, "HSE06, relaxed": -4.2}, "range_in_decades": 6.5, "H's_rate_over_D's": 4.5}, "250 °C": {"prefactor_THz": 850.0, "log10_of_the_rate_per_second": {"r²SCAN": 2.1, "HSE06": 0.7, "DD-PBE0": 0.0, "HISS": -2.6, "HSE06, relaxed": 0.9}, "range_in_decades": 4.7, "H's_rate_over_D's": 2.4}, "400 °C": {"prefactor_THz": 500.0, "log10_of_the_rate_per_second": {"r²SCAN": 4.7, "HSE06": 3.7, "DD-PBE0": 3.1, "HISS": 1.1, "HSE06, relaxed": 3.8}, "range_in_decades": 3.6, "H's_rate_over_D's": 1.9}}, "notes": ["At the end, in r²SCAN, the highest filled level lies over the conduction edge or within 0.3 eV of it, so in a larger cell the band may take its electrons."]}]}], "note_on_the_runs": "A run of rough relaxations has up to four, with the time of all and the steps of the longest.", "run_times": ["rough r²SCAN relaxations of a search, in our DFT code, 17 runs (146 atoms): 118 to 1,047 s each on 4 vCPUs (AMD EPYC, AMD EPYC 9755, Intel Xeon).", "rough r²SCAN bands, with their saddles and descents, in our DFT code, 47 runs (146 atoms): 131 to 4,431 s each on 4 vCPUs (AMD EPYC, AMD EPYC 9755, Intel Xeon).", "r²SCAN saddle search and single point, in our DFT code, 6 runs (146 atoms): 146 to 511 s each on 8 vCPUs (AMD EPYC, AMD EPYC 9755, Intel Xeon).", "single points in HSE06, DD-PBE0, HISS, with the search for lower states, in our DFT code, 10 runs (146 atoms): 35 to 67 s each on one H100.", "HSE06 saddle search and single point, in our DFT code, 5 runs (146 atoms): 26 to 33 s each on one H100.", "r²SCAN relaxation and single point, in our DFT code, 5 runs (146 atoms): 175 to 243 s each on 8 vCPUs (AMD EPYC, AMD EPYC 9755).", "HSE06 relaxation and single point, in our DFT code, 5 runs (146 atoms): 20 to 24 s each on one H100.", "the whole cell's rough r²SCAN force constants, by finite differences, in our DFT code, 8 runs (146 atoms): 119 to 146 s each on one H100.", "single point with r²SCAN, then the RPA, in our DFT code, 4 runs (146 atoms): 65 to 70 s each on one H100.", "single points in r²SCAN, HSE06, DD-PBE0, HISS, with the search for lower states, in our DFT code, 2 runs (146 atoms): 38 to 50 s each on one H100."]}